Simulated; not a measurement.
{"formula": "Ag3PuCl6", "space_group": "R-3", "property": "refractive index and optical absorption", "method": {"name": "r²SCAN+rVV10 by independent particles, moved to HSE06's gap, without excitons, local fields, phonons or spin–orbit coupling", "program": "dft", "known_error": "We have no test on magnets, and in our tests on 54 other crystals with direct gaps over 1.2 eV, it missed the refractive index measured below the gap by 3% on average."}, "notes": ["Spin–orbit coupling, which is left out, splits a partly filled f shell, and may change the gap and this spectrum markedly.", "The onsets share the error of HSE06's gap. We have no test on such magnets, and in our tests on four magnetic dioxides of actinides HSE06 missed the measured gap by 0.3 eV on average.", "Coordinates of k are in the reciprocal axes of the conventional cell.", "The remaining notes are on the crystal's structure and ground state.", "A partly filled 5f shell has several states in r²SCAN, and a calculation can end in one that is up to 0.1 eV per atom above the lowest, with another gap and another ranking of the magnetic orders.", "r²SCAN puts the filled 5f levels of plutonium too high and the empty ones too low, so the real gap may be much wider than r²SCAN's, as it was by 1.5 to 2 eV in our tests of three dioxides.", "With spin–orbit coupling a gap in r²SCAN+rVV10 is usually too narrow, so it needn't be nearer the real one than the gap without.", "r²SCAN+rVV10 can choose the wrong magnetic order, or give one to a crystal that really has none."], "caution": "Some of these results are doubtful; see the notes after them.", "structure": {"cell": {"a": 6.757, "c": 19.259}, "sites": [["Ag", "3a", 0, 0, 0], ["Ag", "6c", 0, 0, 0.3154], ["Pu", "3b", 0, 0, 0.5], ["Cl", "18f", 0.0126, 0.3261, 0.5861]], "relaxed_in": "r²SCAN+rVV10", "starting_structure": "a calculated one from the Alexandria database"}, "values": {"refractive_index_at_long_wavelengths": 1.85, "electronic_permittivity": 3.42, "refractive_index_at_589_nm": 1.88, "refractive_index_at_589_nm_by_polarisation": {"across c": 1.87, "along c": 1.9}, "birefringence_at_long_wavelengths": 0.032, "birefringence_at_589_nm": 0.037, "abbe_number": 38, "onset_of_direct_absorption_at_1_per_μm_eV": 4.08, "onset_above_band_gap_eV": 0.71, "onset_of_direct_absorption_at_10_per_μm_eV": 4.96, "direct_absorption_at_589_nm_per_μm": 0, "efficiency_of_an_ideal_solar_cell_0.5_μm_thick_by_direct_absorption_percent": 0.6}, "ground_state": {"method": "r²SCAN+rVV10", "program": "dft", "energy_above_hull_meV_per_atom": 52, "magnetic_order": "ferromagnetic", "kind_of_order_is_decided_in_this_method": false}, "notes_on_the_results": {"notes": ["Every transition is moved up by 2.34 eV, which makes the least direct gap 3.38 eV, as in HSE06. The band gap in HSE06 is 3.36 eV, and without phonons nothing is absorbed between the two.", "The transition across r²SCAN+rVV10's least direct gap, at the zone-boundary point k = (0.5, 0, 0.5), is forbidden or nearly so: its Kane energy 2|p|²/m is under 0.01 eV. No transition at that point up to 3.0 eV higher has a mean Kane energy of 1 eV.", "Direct absorption that is under 1 per μm, but can still matter in a thick piece, begins at the least direct gap of 3.38 eV.", "Some polarisation reaches 1 per μm at 3.43 eV, but from 3.88 to 4.05 eV none does, and only at 4.14 eV do they all. By axis, it is first reached at 4.07 eV across c and 3.44 eV along c. In between, the strongest absorption falls back to 0.06 per μm, at 3.96 eV.", "Up to 10 eV, the mean ε₂, smoothed by 0.1 eV, has peaks of 0.82 at 5.0 eV, 1.6 at 6.3 eV, 3.3 at 8.3 eV and 4.8 at 9.5 eV.", "The shift exceeds the gap that it corrects, so the strength of the absorption near the edge is uncertain. Where that absorption is strong, the index is uncertain too, even at long wavelengths. In a magnet one shift for all transitions is crude, and those within an ion's own shell, which colour many such crystals, are missing. Its magnetic order, with its orbitals, has less symmetry than the given structure, and so adds to any difference between polarisations. Domains, or warmth, would average that part out. With Pu, spin–orbit coupling could lower the edge by anything from almost nothing to about 1.2 eV, and no value from this spectrum is corrected for that. If p, d or f levels of Pu form a band edge, spin–orbit coupling mixes them, which can brighten a weak or forbidden transition, though not one that parity forbids, and can shrink the spread between polarisations. r²SCAN+rVV10 misplaces the f levels of Pu, so the transitions from or to them are unreliable.", "The order of its spins splits polarisations that the given structure makes alike, so the spread of the onsets is unsure, and the birefringence may owe something to that order.", "A weaker band lies below the main absorption, and the onset at 1 per μm may be either's.", "The remaining notes are on the crystal's structure and ground state.", "The ground state's moments on plutonium are the spins alone, without the orbital moments that spin–orbit coupling brings. The real moments on plutonium, and their order, may be quite different, or they may vanish.", "The magnetic order is undecided, since the lowest states are too close to rank with confidence.", "A distortion to a lower symmetry strains the crystal by up to 0.5% and shifts atoms by up to 0.01 Å, which is averaged out in the structure that is given."]}, "run_times": {"this_property": ["HSE06 single point with band energies, 2 runs (10 atoms, 3×3×3 k-mesh, bands at 9 k-points, spin-polarised): 5.1 to 6.0 min each on 16 vCPUs (Intel Xeon).", "PBEsol+U single point, 2 runs (10 atoms, 12 k-points, spin-polarised): 14 to 15 s each on 4 vCPUs (Intel Xeon).", "PBEsol+U search for the lowest filling of the orbitals (10 atoms, 12 k-points, spin-polarised, light settings): 2.6 min on 4 vCPUs (Intel Xeon).", "r²SCAN+rVV10 single point with independent-particle optics, 2 runs (10 atoms, 168 k-points, spin-polarised): 3.5 min (1 k-point for the optics, 28 empty bands) and 12 min (59 empty bands, k·p interpolation between the k-points) on 16 vCPUs (Intel Xeon).", "Together these used 7.2 vCPU-hours."]}}